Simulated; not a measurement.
{"formula": "HoFe2Ge2", "space_group": "I4/mmm", "property": "magnetic moments under pressure", "method": {"name": "r²SCAN, from cells of slightly less and more volume with the shape and atoms relaxed, at 0 K", "program": "our DFT code", "known_error": "In our tests of r²SCAN on three strongly magnetic metals, the net moment's fall with pressure was within 12% of the measured one in two of them, but three times too small in YFe₂, and in 29 crystals whose d ln m/d ln V was 1 or more, another meta-GGA found no magnetic order in half, and typically differed by a factor of two in the rest; none of those tests used our PAW files with 4f in the core."}, "notes": ["The remaining notes are on the crystal's structure and ground state.", "Ho is calculated as trivalent, with its 4f electrons held in the core, so their moment and levels are left out. Its PAW file is pslibrary's, regenerated with an added f projector that was set by agreement with VASP.", "r²SCAN can give a metal moments that are too large, or that the real one lacks, and can choose the wrong order."], "structure": {"cell": {"a": 3.899, "c": 10.855}, "sites": [["Ho", "2a", 0, 0, 0], ["Fe", "4d", 0, 0.5, 0.25], ["Ge", "4e", 0, 0, 0.3864]], "relaxed_in": "r²SCAN", "starting_structure": "a calculated one from the Materials Project"}, "values": {"log_moment_slope_with_log_volume": 0.56, "hydrostatic_bulk_modulus_GPa": 118}, "ground_state": {"method": "r²SCAN", "program": "our DFT code", "energy_above_hull_meV_per_atom": 0, "magnetic_order_without_4f_moments": "ferromagnetic"}, "notes_on_the_results": {"notes": ["With 2% less and more volume (steps of 0.02 in ln V), and the shape and atoms relaxed, in the same magnetic order, the pressure changes by +2.46 and −2.25 GPa, which is a bulk modulus of 118 GPa. Each 1% of volume changes a by 0.34% and c by 0.32%.", "The integral of the spin density's size, which is 1.24 μB per atom, changes by −1.13% when squeezed and by +1.11% when stretched, so d ln m/d ln V is 0.56. The net moment changes by −0.037 and +0.037 μB per formula unit."]}, "run_times": {"this_property": ["Our DFT code, r²SCAN relaxation in a fixed cell, 5 runs (5 atoms, 1,125 k-points, spin-polarised): from 10 s (1 step) to 15 s (3 steps) on 16 vCPUs (AMD EPYC), summing to 61 s."]}}